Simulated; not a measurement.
{"subject": "A step of wet etching: the Si–C bond of Si(OSiH₃)₂(OH)–CH₃, attacked in water by HF with H₃O⁺, with 3 further water molecules", "context": "The cluster is a free molecule that stands for one site of a low-k organosilicate, with no lattice to hold it. The etchant is met in acidified HF. Clusters and etchants are crossed systematically, so this needn't be a workable etch, and one step's rate isn't a film's etch rate.", "cluster_smiles": "O[Si:1](O[SiH3])(O[SiH3])[CH3:2]", "etchant_smiles": "[FH:3].[OH3+]", "numbered_atoms": "1 is the centre, 2 leaves it, and 3 or an atom like it attacks. Protons on N, O, S and halogens are free to move, so the names are of the starting forms.", "total_charge": 1, "method": {"search": "A learned potential (OrbMol-v2), with a correction for the solvent that we fitted to DFT, searched at random for the complexes, intermediates and saddles, with protons passing directly or by way of the other molecules. It kept only paths on which the named etchant breaks the named bond, though a water may bind the centre too, and which leave the cluster's other bonds whole. So an attack by another of the molecules, on another bond or on a capping group may be faster. Most of that search ran on a quicker network that we taught to copy the potential, which then refined the lowest. All structures are closed shells, so no path by way of radicals, or of the solid's own electrons and holes, was searched.", "structures_and_vibrations": "B3LYP-D4 in PySCF, in a C-PCM continuum of water with SMD's radii (but at least 2 Å for metals), then converged the lowest candidates, followed each saddle downhill to both its ends by relaxations in short steps, and gave the vibrations, by differences of its forces. Its basis is def2-SVP on H to F, and def2-TZVP on heavier atoms without the main groups' f functions, with diffuse functions on N, chalcogens and halogens. Every structure, vibration and energy here is from DFT or beyond. ", "energies": "Final energies are single points by PySCF, in the def2-TZVPD basis with density fitting, in SMD's continuum of water at 25 °C, with SMD18's radii for Br and I and at least 2 Å for each metal. Elements past Kr have def2's scalar-relativistic core potentials, and there is no other relativity, no spin–orbit coupling and no counterpoise correction. The second continuum is C-PCM, with 1.2 times the van der Waals radii (1.32 Å for H, and at least 2.4 Å for metals) and no surface tensions. The values in a vacuum are on the same structures. There most ions with two or more negative charges don't bind their last electrons, which only the basis holds in. CCSD(T) is a composite estimate of its basis limit in a vacuum, with ωB97M-V's solvation energy added: Hartree–Fock in quadruple zeta, MP2's correlation extrapolated from triple and quadruple zeta (both by PySCF), and Psi4's DLPNO-CCSD(T) less its local MP2 in triple zeta, with its normal cut-offs, but for a tight one on pairs and looser ones on triples. The bases are jun-cc-pV(n+d)Z for H, B to F and Al to Cl, cc-pwCVnZ for the d block, and aug-cc-pwCVnZ less its highest diffuse shell for the heavier p block, with core potentials from Cu on. The d block's outer cores and the heavier p block's d shells are correlated, and other cores are frozen. On 14 small reactions of ours, the local approximation was 0.014 eV (0.6% of their mean size) from canonical CCSD(T) on average, and at most 0.04 eV (3%), and bound every complex a little too weakly.", "charges_and_bond_orders": "Charges, Wiberg's bond orders (both in intrinsic atomic orbitals) and frontier levels are ωB97M-V's in SMD. Atoms are numbered by their lines in that point's own structure, and angles are in degrees.", "free_energies": "A free energy adds to each method's energy the zero-point and thermal terms of a rigid rotor and harmonic oscillator, with Grimme's free-rotor entropy for soft modes, at 1 mol/L. Each state is the lowest arrangement that was found for it, with no symmetry number or entropy of conformers, so values are for one bond. Changes of conformer and of hydrogen bonds, the moves of protons away from an intermediate's centre or within the reactants' and products' complexes, and a metal's uptake of water are all taken to be fast.", "barriers_and_rates": "The barrier is the largest rise in free energy along the path, from the separate reactants, their complex, or any intermediate that is reached before that rise's top. B3LYP-D4, with estimated thermal terms, judges which minima off the path are so reached. But where such a minimum seemed deep enough to raise the barrier, and its way in lay within about 30 kJ/mol of that top, ωB97M-V at 25 °C settles it for all methods. Every method's barrier is along the path that is lowest by ωB97M-V, which needn't be its own lowest. Rates are Eyring's, with no tunnelling or recrossing. The continuum is that of pure water at 25 °C at every temperature, which is a rough stand-in for a hot or concentrated bath, and its own entropy is counted in the energy. Bringing molecules together costs a gas's entropy here, so a barrier from the separate reactants probably grows too fast with temperature, by roughly 15 kJ/mol in 100 K, and these rates give no reliable activation energy."}, "known_errors": "These calculations missed their check against measurements, in every method. On 31 measured rates of molecules in water, ωB97M-V's barriers are 13 kJ/mol (17%) off on average, which is over a hundredfold in rate. It orders 49 of 53 clearly different pairs of molecules' rates rightly, but its differences are about as far off as the measured ones are large. Against 19 etch rates of Si, Ge and their compounds, each taken as one site's barrier, it's 27 kJ/mol (30%) off, and orders only 16 of 21 clear pairs rightly, so it doesn't predict selectivities. Its 22 activation energies are 30 kJ/mol (51%) too low on average. No molecule tested an oxidation, fluoride's attack on Si, or any bond of Si or Ge but Si–O, and nothing tested HfO₂, ZrO₂, a low-k film or any III–V compound but AlN. In our own tests, three new searches in place of the one, with an earlier and less thorough way of following them up, moved 102 barriers by 4 kJ/mol (6%) on average, 13 of them by over 10, and by at most 26. Converging and vibrating the structures again in a triple-zeta basis on every atom moved 21 smaller cases' barriers by 1.2 kJ/mol (1.4%) on average, and by at most 4. The forces leave out the grid's response. Adding it, on a finer grid, moved 34 structures' free energies by 0.3 kJ/mol on average (0.4% of a typical barrier), and by at most 3.", "separate_reactants": {"about": "The zero of every level is the cluster alone at 1 mol/L, and the etchant together with its waters at 1 mol/L, each in the continuum. That leaves out the coming together of HF and H₃O⁺ from a dilute bath, whose free energy is +21 kJ/mol by ωB97M-V at 1 mol/L, from three waters round each.", "cluster": {"centre": "Si2", "centre's_charge": 1.85, "centre's_neighbours": [{"atoms": "Si2–C1", "group": "CH₃, which leaves", "length_ang": 1.836, "bond_order": 0.81, "charge": -0.94}, {"atoms": "Si2–O3", "group": "OH", "length_ang": 1.646, "bond_order": 0.76, "charge": -0.91, "hydrogen_bonds_accepted": 0, "angle_from_the_leaving_atom": 108}, {"atoms": "Si2–O4", "group": "O(Si)", "length_ang": 1.638, "bond_order": 0.72, "charge": -1.02, "hydrogen_bonds_accepted": 0, "angle_from_the_leaving_atom": 112}, {"atoms": "Si2–O6", "group": "O(Si)", "length_ang": 1.639, "bond_order": 0.72, "charge": -1.02, "hydrogen_bonds_accepted": 0, "angle_from_the_leaving_atom": 110}], "highest_filled_eV": -10.955, "lowest_empty_eV": 0.766, "imaginary_modes_counted_as_real_per_cm": ["15i"]}, "etchant_with_its_waters": {"molecules": "HF + H₃O⁺ + 3 H₂O", "highest_filled_eV": -12.274, "imaginary_modes_counted_as_real_per_cm": ["30i"]}}, "mechanism": "associative: the centre takes a new group, and the bond breaks afterwards", "lowest_path_found": [{"point": "the reactants' complex", "molecules": "Si₃CH₁₀O₃ + HF + H₃O⁺ + 3 H₂O", "free_energy_at_25_C_kJ_per_mol": {"ωB97M-V": 24.8, "PBE0-D3(BJ)": 20.0, "r²SCAN-D4": 22.8, "LC-ωPBE-D3(BJ)": 24.2, "ωB97M-V in C-PCM": 24.0}, "energy_without_thermal_terms_by_ωB97M-V_kJ_per_mol": -40.0, "centre": "Si2", "centre's_charge": 1.84, "centre's_neighbours": [{"atoms": "Si2–C7", "group": "CH₃, which leaves", "length_ang": 1.833, "bond_order": 0.83, "charge": -0.93}, {"atoms": "Si2–O1", "group": "OH", "length_ang": 1.647, "bond_order": 0.74, "charge": -0.88, "hydrogen_bonds_accepted": 1, "angle_from_the_leaving_atom": 109}, {"atoms": "Si2–O3", "group": "O(Si)", "length_ang": 1.656, "bond_order": 0.69, "charge": -1.0, "hydrogen_bonds_accepted": 1, "angle_from_the_leaving_atom": 111}, {"atoms": "Si2–O5", "group": "O(Si)", "length_ang": 1.631, "bond_order": 0.74, "charge": -1.01, "hydrogen_bonds_accepted": 0, "angle_from_the_leaving_atom": 112}]}, {"point": "saddle 1", "what": "Between the two ends of its descents, Si2–F8 forms, H13 moves from F8 to O11, H23 moves from O12 to O1 and H28 moves from O11 to O10.", "unstable_mode_per_cm": "253i", "that_mode_mostly_changes": ["F8–H13", "Si2–F8", "O11–H13"], "free_energy_at_25_C_kJ_per_mol": {"ωB97M-V": 71.2, "PBE0-D3(BJ)": 76.1, "r²SCAN-D4": 70.8, "LC-ωPBE-D3(BJ)": 75.3, "ωB97M-V in C-PCM": 72.7}, "energy_without_thermal_terms_by_ωB97M-V_kJ_per_mol": 1.7, "centre": "Si2", "centre's_charge": 1.81, "centre's_neighbours": [{"atoms": "Si2–C7", "group": "CH₃, which leaves", "length_ang": 1.837, "bond_order": 0.84, "charge": -0.92}, {"atoms": "Si2–O1", "group": "OH₂", "length_ang": 1.794, "bond_order": 0.5, "charge": -0.71, "hydrogen_bonds_accepted": 0, "angle_from_the_leaving_atom": 99}, {"atoms": "Si2–O3", "group": "O(Si)", "length_ang": 1.62, "bond_order": 0.77, "charge": -1.0, "hydrogen_bonds_accepted": 0, "angle_from_the_leaving_atom": 122}, {"atoms": "Si2–O5", "group": "O(Si)", "length_ang": 1.641, "bond_order": 0.73, "charge": -0.99, "hydrogen_bonds_accepted": 1, "angle_from_the_leaving_atom": 119}, {"atoms": "Si2–F8", "group": "F", "length_ang": 2.283, "bond_order": 0.17, "charge": -0.58, "hydrogen_bonds_accepted": 1, "angle_from_the_leaving_atom": 85}], "other_changing_bonds": [{"atoms": "O1–H23", "length_ang": 1.083, "bond_order": 0.55}, {"atoms": "F8–H13", "length_ang": 1.174, "bond_order": 0.38}, {"atoms": "O10–H28", "length_ang": 1.564, "bond_order": 0.17}, {"atoms": "O11–H13", "length_ang": 1.175, "bond_order": 0.45}, {"atoms": "O11–H28", "length_ang": 1.022, "bond_order": 0.66}, {"atoms": "O12–H23", "length_ang": 1.387, "bond_order": 0.27}]}, {"point": "intermediate 1", "what": "an adduct", "molecules": "Si₃CH₁₁O₃F + H₃O⁺ + 3 H₂O", "free_energy_at_25_C_kJ_per_mol": {"ωB97M-V": 36.9, "PBE0-D3(BJ)": 46.4, "r²SCAN-D4": 43.1, "LC-ωPBE-D3(BJ)": 45.2, "ωB97M-V in C-PCM": 41.6}, "energy_without_thermal_terms_by_ωB97M-V_kJ_per_mol": -42.4, "centre": "Si2", "centre's_charge": 1.82, "centre's_neighbours": [{"atoms": "Si2–C7", "group": "CH₃, which leaves", "length_ang": 1.856, "bond_order": 0.81, "charge": -0.92}, {"atoms": "Si2–O1", "group": "OH₂", "length_ang": 2.001, "bond_order": 0.34, "charge": -0.7, "hydrogen_bonds_accepted": 0, "angle_from_the_leaving_atom": 87}, {"atoms": "Si2–O3", "group": "O(Si)", "length_ang": 1.687, "bond_order": 0.66, "charge": -0.98, "hydrogen_bonds_accepted": 1, "angle_from_the_leaving_atom": 119}, {"atoms": "Si2–O5", "group": "O(Si)", "length_ang": 1.654, "bond_order": 0.71, "charge": -1.01, "hydrogen_bonds_accepted": 0, "angle_from_the_leaving_atom": 124}, {"atoms": "Si2–F8", "group": "F", "length_ang": 1.714, "bond_order": 0.5, "charge": -0.62, "hydrogen_bonds_accepted": 0, "angle_from_the_leaving_atom": 97}]}, {"point": "saddle 2", "what": "Between the two ends of its descents, Si2–C7 breaks, H29 moves from O11 to C7 and H31 moves from O1 to O12.", "unstable_mode_per_cm": "1232i", "that_mode_mostly_changes": ["O11–H29", "C7–H29"], "free_energy_at_25_C_kJ_per_mol": {"ωB97M-V": 164.6, "PBE0-D3(BJ)": 165.3, "r²SCAN-D4": 152.4, "LC-ωPBE-D3(BJ)": 166.2, "ωB97M-V in C-PCM": 164.9}, "energy_without_thermal_terms_by_ωB97M-V_kJ_per_mol": 102.5, "centre": "Si2", "centre's_charge": 1.89, "centre's_neighbours": [{"atoms": "Si2–C7", "group": "CH₄, which leaves", "length_ang": 2.028, "bond_order": 0.47, "charge": -0.88}, {"atoms": "Si2–O1", "group": "OH₂", "length_ang": 1.731, "bond_order": 0.57, "charge": -0.71, "hydrogen_bonds_accepted": 0, "angle_from_the_leaving_atom": 128}, {"atoms": "Si2–O3", "group": "O(Si)", "length_ang": 1.653, "bond_order": 0.71, "charge": -1.0, "hydrogen_bonds_accepted": 0, "angle_from_the_leaving_atom": 117}, {"atoms": "Si2–O5", "group": "O(Si)", "length_ang": 1.684, "bond_order": 0.62, "charge": -1.04, "hydrogen_bonds_accepted": 0, "angle_from_the_leaving_atom": 89}, {"atoms": "Si2–F8", "group": "F", "length_ang": 1.694, "bond_order": 0.51, "charge": -0.62, "hydrogen_bonds_accepted": 0, "angle_from_the_leaving_atom": 85}], "other_changing_bonds": [{"atoms": "O1–H31", "length_ang": 1.047, "bond_order": 0.6}, {"atoms": "C7–H29", "length_ang": 1.34, "bond_order": 0.44}, {"atoms": "O11–H29", "length_ang": 1.308, "bond_order": 0.34}, {"atoms": "O12–H31", "length_ang": 1.461, "bond_order": 0.22}]}, {"point": "the products' complex", "molecules": "Si₃H₇O₃F + CH₄ + H₃O⁺ + 3 H₂O", "free_energy_at_25_C_kJ_per_mol": {"ωB97M-V": -85.6, "PBE0-D3(BJ)": -76.4, "r²SCAN-D4": -83.4, "LC-ωPBE-D3(BJ)": -77.8, "ωB97M-V in C-PCM": -80.7}, "energy_without_thermal_terms_by_ωB97M-V_kJ_per_mol": -149.1, "centre": "Si2", "centre's_charge": 2.02, "centre's_neighbours": [{"atoms": "Si2–C7", "group": "CH₄, which leaves", "length_ang": 3.779, "bond_order": 0, "charge": -0.66}, {"atoms": "Si2–O1", "group": "OH", "length_ang": 1.621, "bond_order": 0.76, "charge": -0.9, "hydrogen_bonds_accepted": 1}, {"atoms": "Si2–O3", "group": "O(Si)", "length_ang": 1.602, "bond_order": 0.76, "charge": -1.01, "hydrogen_bonds_accepted": 0}, {"atoms": "Si2–O5", "group": "O(Si)", "length_ang": 1.601, "bond_order": 0.76, "charge": -1.01, "hydrogen_bonds_accepted": 0}, {"atoms": "Si2–F8", "group": "F", "length_ang": 1.608, "bond_order": 0.63, "charge": -0.58, "hydrogen_bonds_accepted": 0}]}], "barrier": {"at_25_C_kJ_per_mol": {"ωB97M-V": 164.6, "PBE0-D3(BJ)": 165.3, "r²SCAN-D4": 152.4, "LC-ωPBE-D3(BJ)": 166.2, "ωB97M-V in C-PCM": 164.9}, "range_over_the_methods_kJ_per_mol": 13.8, "that_range_as_percent_of_ωB97M-V's_barrier": 8, "by_ωB97M-V_it_runs": "from the separate reactants to saddle 2", "its_parts_by_ωB97M-V_kJ_per_mol": {"energy_in_a_vacuum": 52.2, "the_continuum": 50.3, "zero_point_energy": 4.8, "thermal_enthalpy": 0.4, "minus_T_times_entropy": 56.8}, "the_same_rise_by_the_structures'_B3LYP-D4_kJ_per_mol": 184.1}, "rates": [{"celsius": 25, "barrier_by_ωB97M-V_kJ_per_mol": 164.6, "log10_of_the_rate_per_second_with_1_mol_per_L_of_etchant_with_its_parts_together": {"ωB97M-V": -16.0, "PBE0-D3(BJ)": -16.2, "r²SCAN-D4": -13.9, "LC-ωPBE-D3(BJ)": -16.3, "ωB97M-V in C-PCM": -16.1}}, {"celsius": 80, "barrier_by_ωB97M-V_kJ_per_mol": 175.3, "log10_of_the_rate_per_second_with_1_mol_per_L_of_etchant_with_its_parts_together": {"ωB97M-V": -13.1, "PBE0-D3(BJ)": -13.2, "r²SCAN-D4": -11.3, "LC-ωPBE-D3(BJ)": -13.3, "ωB97M-V in C-PCM": -13.1}}], "another_path": {"mechanism": "associative: the centre takes a new group, and the bond breaks afterwards", "points": ["the reactants' complex", {"point": "saddle 3", "what": "Between the two ends of its descents, Si2–F8 forms, H23 moves from F8 to O11, H27 moves from O10 to O5 and H30 moves from O11 to O12.", "unstable_mode_per_cm": "152i", "that_mode_mostly_changes": ["Si2–F8", "F8–H23"], "free_energy_at_25_C_kJ_per_mol": {"ωB97M-V": 87.8, "PBE0-D3(BJ)": 93.8, "r²SCAN-D4": 86.7, "LC-ωPBE-D3(BJ)": 93.4, "ωB97M-V in C-PCM": 101.0}, "energy_without_thermal_terms_by_ωB97M-V_kJ_per_mol": 6.8, "centre": "Si2", "centre's_charge": 1.79, "centre's_neighbours": [{"atoms": "Si2–C7", "group": "CH₃, which leaves", "length_ang": 1.854, "bond_order": 0.81, "charge": -0.91}, {"atoms": "Si2–O1", "group": "OH", "length_ang": 1.654, "bond_order": 0.76, "charge": -0.89, "hydrogen_bonds_accepted": 0, "angle_from_the_leaving_atom": 123}, {"atoms": "Si2–O3", "group": "O(Si)", "length_ang": 1.672, "bond_order": 0.67, "charge": -0.99, "hydrogen_bonds_accepted": 1, "angle_from_the_leaving_atom": 117}, {"atoms": "Si2–O5", "group": "O(Si)", "length_ang": 1.741, "bond_order": 0.56, "charge": -0.98, "hydrogen_bonds_accepted": 1, "angle_from_the_leaving_atom": 99}, {"atoms": "Si2–F8", "group": "F", "length_ang": 2.123, "bond_order": 0.23, "charge": -0.61, "hydrogen_bonds_accepted": 1, "angle_from_the_leaving_atom": 85}], "other_changing_bonds": [{"atoms": "O5–H27", "length_ang": 1.517, "bond_order": 0.19}, {"atoms": "F8–H23", "length_ang": 1.306, "bond_order": 0.27}, {"atoms": "O10–H27", "length_ang": 1.041, "bond_order": 0.63}, {"atoms": "O11–H23", "length_ang": 1.084, "bond_order": 0.55}, {"atoms": "O11–H30", "length_ang": 1.037, "bond_order": 0.63}, {"atoms": "O12–H30", "length_ang": 1.511, "bond_order": 0.2}]}, {"point": "intermediate 2", "what": "an adduct", "molecules": "Si₃CH₁₁O₃F + H₃O⁺ + 3 H₂O", "free_energy_at_25_C_kJ_per_mol": {"ωB97M-V": 40.9, "PBE0-D3(BJ)": 49.3, "r²SCAN-D4": 48.0, "LC-ωPBE-D3(BJ)": 46.4, "ωB97M-V in C-PCM": 42.1}, "energy_without_thermal_terms_by_ωB97M-V_kJ_per_mol": -32.6, "centre": "Si2", "centre's_charge": 1.84, "centre's_neighbours": [{"atoms": "Si2–C7", "group": "CH₃, which leaves", "length_ang": 1.854, "bond_order": 0.81, "charge": -0.92}, {"atoms": "Si2–O1", "group": "OH", "length_ang": 1.687, "bond_order": 0.68, "charge": -0.84, "hydrogen_bonds_accepted": 1, "angle_from_the_leaving_atom": 120}, {"atoms": "Si2–O3", "group": "O(Si)", "length_ang": 1.655, "bond_order": 0.69, "charge": -1.0, "hydrogen_bonds_accepted": 0, "angle_from_the_leaving_atom": 120}, {"atoms": "Si2–O5", "group": "OH(Si)", "length_ang": 2.023, "bond_order": 0.3, "charge": -0.85, "hydrogen_bonds_accepted": 0, "angle_from_the_leaving_atom": 88}, {"atoms": "Si2–F8", "group": "F", "length_ang": 1.695, "bond_order": 0.53, "charge": -0.63, "hydrogen_bonds_accepted": 0, "angle_from_the_leaving_atom": 99}], "imaginary_modes_counted_as_real_per_cm": ["28i"]}, {"point": "saddle 4", "what": "Between the two ends of its descents, Si2–C7 breaks and H29 moves from O5 to C7.", "unstable_mode_per_cm": "1250i", "that_mode_mostly_changes": ["C7–H29", "O5–H29"], "free_energy_at_25_C_kJ_per_mol": {"ωB97M-V": 169.9, "PBE0-D3(BJ)": 170.2, "r²SCAN-D4": 156.3, "LC-ωPBE-D3(BJ)": 174.7, "ωB97M-V in C-PCM": 175.9}, "energy_without_thermal_terms_by_ωB97M-V_kJ_per_mol": 96.9, "centre": "Si2", "centre's_charge": 1.87, "centre's_neighbours": [{"atoms": "Si2–C7", "group": "CH₄, which leaves", "length_ang": 2.033, "bond_order": 0.47, "charge": -0.88}, {"atoms": "Si2–O1", "group": "OH", "length_ang": 1.688, "bond_order": 0.67, "charge": -0.83, "hydrogen_bonds_accepted": 1, "angle_from_the_leaving_atom": 127}, {"atoms": "Si2–O3", "group": "O(Si)", "length_ang": 1.66, "bond_order": 0.69, "charge": -1.0, "hydrogen_bonds_accepted": 0, "angle_from_the_leaving_atom": 115}, {"atoms": "Si2–O5", "group": "O(Si)", "length_ang": 1.703, "bond_order": 0.61, "charge": -1.04, "hydrogen_bonds_accepted": 0, "angle_from_the_leaving_atom": 89}, {"atoms": "Si2–F8", "group": "F", "length_ang": 1.726, "bond_order": 0.47, "charge": -0.61, "hydrogen_bonds_accepted": 1, "angle_from_the_leaving_atom": 84}], "other_changing_bonds": [{"atoms": "O5–H29", "length_ang": 2.616, "bond_order": 0}, {"atoms": "C7–H29", "length_ang": 1.345, "bond_order": 0.43}]}, "the products' complex"], "barrier_at_25_C_kJ_per_mol": {"ωB97M-V": 169.9, "PBE0-D3(BJ)": 170.2, "r²SCAN-D4": 156.3, "LC-ωPBE-D3(BJ)": 174.7, "ωB97M-V in C-PCM": 175.9}}, "net_reaction": {"about": "That bond's reaction with the neutral reagent, between separate molecules in the continuum with no explicit water, each at 1 mol/L but for water, which is pure. Against eight measured equilibria, ωB97M-V's net reactions are 28 kJ/mol (109%) too favourable for the four in which HF replaces a borate's OH, and 6 (47%) off on average for the rest. Against the NBS tables (Wagman et al., J. Phys. Chem. Ref. Data 11, Suppl. 2, 1982), ωB97M-V in SMD hydrates a lone HF 14 kJ/mol (43%) too weakly, and a water 4 kJ/mol (16%) too strongly, which by itself makes the side with HF too high.", "smiles": "C[Si](O)(O[SiH3])O[SiH3] + F >> C + O[Si](F)(O[SiH3])O[SiH3]", "free_energy_at_25_C_kJ_per_mol": {"ωB97M-V": -127.1, "PBE0-D3(BJ)": -120.1, "r²SCAN-D4": -133.5, "LC-ωPBE-D3(BJ)": -120.8, "CCSD(T)": -130.2, "ωB97M-V in C-PCM": -133.3}, "energy_without_thermal_terms_by_ωB97M-V_kJ_per_mol": -126.7}, "other_saddles_or_held_points": {"about": "These are the structures' own B3LYP-D4 energies, with no thermal terms, above the reactants' complex. None is on the paths above.", "list": [{"between": ["intermediate 2", "an adduct"], "is_a_saddle": true, "energy_kJ_per_mol": 65.7, "changing_bonds_ang": ["O–H 1.26", "O–H 1.16"]}, {"between": ["the reactants' complex", "an adduct"], "is_a_saddle": true, "energy_kJ_per_mol": 66.4, "changing_bonds_ang": ["Si–F 2.08", "F–H 1.32", "O–H 1.07", "O–H 1.42", "O–H 1.07"]}, {"between": ["the reactants' complex", "an adduct"], "is_a_saddle": true, "energy_kJ_per_mol": 81.6, "changing_bonds_ang": ["O–H 1.56", "Si–F 2.07", "O–H 1.43", "F–H 1.33", "O–H 1.03", "O–H 1.08", "O–H 1.06"]}, {"between": ["the products' complex", "an adduct"], "is_a_saddle": true, "energy_kJ_per_mol": 170.9, "changing_bonds_ang": ["Si–C 2.02", "C–H 1.35", "O–H 1.30"]}]}, "starts_in_the_search": 8015, "series": ["Si–CH₃, with OH or OSiH₃ on the centre, in which what changes is the number of OSiH₃ groups on the centre", "Si(OSiH₃)₂(OH)–CH₃ with each etchant"], "structures_ang": {"the separate cluster": ["C -2.370 0.268 -0.592", "Si -0.568 0.614 -0.525", "O -0.275 1.961 -1.425", "O 0.326 -0.616 -1.134", "Si 1.053 -2.071 -0.889", "O -0.092 0.852 1.025", "Si 1.154 0.907 2.098", "H -2.609 -0.626 0.006", "H -2.947 1.116 -0.190", "H -2.694 0.088 -1.629", "H 0.640 2.259 -1.546", "H 2.512 -1.926 -1.109", "H 0.805 -2.539 0.496", "H 0.502 -3.053 -1.853", "H 1.724 2.275 2.136", "H 0.633 0.546 3.437", "H 2.209 -0.055 1.694"], "the reactants' complex": ["O -0.923 -0.272 0.531", "Si -0.740 -0.324 -1.105", "O 0.727 0.353 -1.471", "Si 1.238 1.749 -2.223", "O -1.862 0.611 -1.831", "Si -3.110 1.683 -1.749", "C -0.824 -2.067 -1.664", "F 1.129 -1.841 3.555", "O 2.259 0.055 2.252", "O 0.318 1.768 1.826", "O -0.709 -2.365 2.158", "O 2.793 -0.876 -0.038", "H -0.564 0.508 1.022", "H 2.710 1.789 -2.089", "H 0.847 1.722 -3.651", "H 0.628 2.923 -1.557", "H -3.414 1.997 -0.332", "H -2.721 2.920 -2.464", "H -4.300 1.082 -2.396", "H -0.748 -2.124 -2.761", "H 0.001 -2.652 -1.227", "H -1.776 -2.527 -1.357", "H 1.845 -0.682 2.801", "H 0.277 -2.090 2.946", "H 2.488 -0.347 1.316", "H 1.545 0.758 2.113", "H 0.549 2.527 1.265", "H -0.082 2.146 2.627", "H -0.842 -1.592 1.538", "H -1.534 -2.459 2.662", "H 2.088 -0.529 -0.629", "H 2.707 -1.842 -0.069"], "saddle 1": ["O 1.526 1.567 1.207", "Si 0.438 1.209 -0.174", "O 1.307 -0.077 -0.636", "Si 1.929 -0.861 -1.948", "O -0.905 0.862 0.702", "Si -2.518 1.268 0.657", "C 0.532 2.825 -1.042", "F -0.888 0.572 -1.920", "O -0.209 -1.510 2.177", "O -0.792 -3.050 -0.038", "O -1.854 -1.569 -1.873", "O 2.209 -0.348 2.607", "H -1.375 -0.496 -1.888", "H 3.220 -1.454 -1.532", "H 1.012 -1.935 -2.387", "H 2.149 0.100 -3.054", "H -3.295 0.165 0.050", "H -2.948 1.469 2.059", "H -2.697 2.516 -0.118", "H 1.521 2.920 -1.521", "H -0.244 2.940 -1.807", "H 0.438 3.642 -0.309", "H 1.872 0.743 1.820", "H 1.297 2.311 1.791", "H -0.734 -1.741 2.959", "H -0.589 -0.673 1.840", "H 0.033 -3.446 -0.358", "H -1.432 -2.138 -1.136", "H -0.545 -2.545 0.774", "H -2.799 -1.490 -1.661", "H 2.939 -0.851 2.211", "H 1.407 -0.930 2.548"], "intermediate 1": ["O -0.127 1.088 -0.848", "Si 0.316 0.968 1.099", "O -0.206 -0.636 1.048", "Si 0.187 -1.878 2.098", "O 1.860 1.226 0.565", "Si 3.355 1.327 1.249", "C -0.928 2.319 1.364", "F 0.806 0.818 2.734", "O -0.802 -2.535 -2.419", "O -2.794 0.887 -1.579", "O -2.112 -1.426 -0.585", "O 1.250 -0.730 -2.311", "H -2.512 -0.594 -0.992", "H 1.654 -1.971 2.262", "H -0.474 -1.702 3.409", "H -0.325 -3.107 1.449", "H 4.314 1.605 0.153", "H 3.415 2.431 2.239", "H 3.728 0.054 1.910", "H -1.075 2.533 2.432", "H -0.592 3.242 0.864", "H -1.899 2.046 0.924", "H 0.367 0.449 -1.428", "H -1.071 1.078 -1.132", "H 0.016 -1.978 -2.445", "H -1.600 -1.931 -1.351", "H -3.041 0.941 -2.516", "H -3.442 1.430 -1.099", "H -0.508 -3.431 -2.191", "H -1.399 -1.095 0.048", "H 1.612 -0.413 -3.155", "H 2.024 -1.015 -1.796"], "saddle 2": ["O -1.040 -0.528 0.428", "Si -0.194 0.899 -0.063", "O -0.888 1.725 -1.316", "Si -2.052 2.875 -1.519", "O 0.855 -0.019 -1.009", "Si 1.072 -0.307 -2.606", "C 1.418 1.764 0.812", "F -1.091 1.724 1.114", "O -2.869 -0.605 2.218", "O 2.269 -2.539 0.603", "O 1.522 -0.478 2.139", "O -0.353 -2.878 -0.108", "H -1.779 -0.531 1.137", "H -1.665 4.138 -0.846", "H -2.178 3.112 -2.976", "H -3.353 2.408 -0.982", "H 1.518 0.917 -3.320", "H -0.171 -0.807 -3.247", "H 2.125 -1.344 -2.731", "H 1.332 2.344 1.739", "H 2.458 1.510 0.561", "H 1.146 2.481 0.008", "H 2.751 -3.253 1.051", "H 1.814 -1.257 1.582", "H -3.549 0.076 2.087", "H -3.350 -1.448 2.187", "H 2.843 -2.261 -0.131", "H 0.620 -2.884 0.066", "H 1.276 0.561 1.383", "H 0.733 -0.765 2.630", "H -0.759 -1.497 0.148", "H -0.461 -3.133 -1.038"], "the products' complex": ["O 0.347 1.483 -1.205", "Si 0.258 0.459 -2.458", "O 1.476 -0.581 -2.435", "Si 2.717 -1.483 -1.837", "O -1.170 -0.257 -2.564", "Si -2.521 -1.128 -2.212", "C -0.126 -1.489 0.757", "F 0.439 1.324 -3.803", "O -1.702 1.908 0.484", "O 2.117 1.611 0.887", "O 0.101 1.871 2.412", "O -0.138 -0.110 4.032", "H -0.457 1.665 -0.651", "H 3.187 -0.900 -0.559", "H 3.813 -1.472 -2.833", "H 2.242 -2.868 -1.619", "H -3.142 -0.586 -0.980", "H -2.153 -2.548 -2.013", "H -3.457 -0.999 -3.351", "H -0.097 -2.103 -0.154", "H -0.914 -0.730 0.670", "H 0.842 -0.990 0.900", "H -0.738 0.082 4.771", "H -2.348 1.181 0.479", "H -0.657 1.879 1.749", "H -2.221 2.723 0.382", "H -0.337 -2.139 1.619", "H 2.577 0.763 0.995", "H -0.020 1.071 3.040", "H 0.966 1.736 1.853", "H 1.624 1.530 0.036", "H -0.505 -0.904 3.608"], "saddle 3": ["O -0.165 2.790 -0.351", "Si -0.148 1.137 -0.418", "O 0.373 0.352 0.963", "Si 0.242 0.668 2.586", "O 1.374 1.055 -1.260", "Si 2.578 2.197 -1.365", "C -1.197 0.162 -1.595", "F -1.945 1.355 0.692", "O 0.858 -2.257 0.195", "O 1.942 -1.345 -1.919", "O -3.150 -0.641 1.217", "O -1.872 -2.766 0.635", "H -0.927 3.170 0.109", "H 1.474 0.143 3.220", "H 0.140 2.125 2.827", "H -0.929 -0.028 3.166", "H 3.753 1.500 -1.941", "H 2.181 3.309 -2.257", "H 2.925 2.726 -0.025", "H -2.019 0.793 -1.969", "H -0.615 -0.194 -2.455", "H -1.650 -0.705 -1.094", "H -2.600 0.263 0.982", "H 0.788 -1.371 0.627", "H 2.908 -1.477 -1.955", "H 1.423 -2.795 0.774", "H 1.757 -0.342 -1.713", "H 1.573 -1.859 -1.098", "H -3.304 -0.663 2.177", "H -2.599 -1.484 0.971", "H -2.254 -3.175 -0.158", "H -0.916 -2.644 0.432"], "intermediate 2": ["O -0.966 0.522 1.576", "Si -0.560 1.713 0.453", "O -0.899 1.407 -1.138", "Si -2.133 1.644 -2.203", "O 0.993 0.471 0.078", "Si 1.477 -0.017 -1.456", "C 0.676 3.019 0.905", "F -1.978 2.596 0.739", "O 1.450 -2.960 1.236", "O -0.968 -1.986 1.064", "O 2.296 -0.462 2.091", "O -2.053 -2.136 -1.255", "H -1.763 0.723 2.092", "H -2.327 3.091 -2.464", "H -1.755 0.963 -3.463", "H -3.395 1.064 -1.686", "H 1.721 1.162 -2.312", "H 0.488 -0.923 -2.072", "H 2.745 -0.754 -1.238", "H 1.342 2.655 1.703", "H 1.309 3.253 0.035", "H 0.191 3.945 1.246", "H -0.921 -0.987 1.282", "H 3.256 -0.336 2.040", "H 1.864 -3.187 0.387", "H 1.498 -3.769 1.771", "H -0.035 -2.378 1.087", "H -1.362 -2.082 0.122", "H 1.541 0.157 0.879", "H 2.145 -1.419 1.919", "H -2.460 -2.997 -1.445", "H -1.415 -1.993 -1.974"], "saddle 4": ["O -1.117 -0.342 0.822", "Si -0.256 0.816 -0.052", "O -1.058 1.610 -1.270", "Si -1.345 1.379 -2.875", "O -0.513 2.034 1.109", "Si -1.121 3.554 1.054", "C 1.739 1.193 0.062", "F 0.231 -0.443 -1.128", "O 1.586 -3.055 1.490", "O -0.896 -2.866 0.650", "O 1.589 -0.426 2.107", "O -0.746 -2.884 -1.904", "H -1.522 0.000 1.634", "H -2.067 0.105 -3.112", "H -2.186 2.509 -3.335", "H -0.075 1.371 -3.643", "H -0.389 4.401 0.077", "H -0.965 4.148 2.405", "H -2.564 3.563 0.701", "H 2.167 1.906 0.780", "H 2.498 0.546 -0.398", "H 1.409 1.847 -0.772", "H 0.042 -3.047 0.973", "H 2.435 -0.198 2.528", "H 2.220 -3.324 0.805", "H -0.891 -3.005 -0.368", "H 1.761 -3.636 2.250", "H -1.025 -1.847 0.762", "H 1.467 0.325 1.052", "H 1.644 -1.393 1.869", "H -1.600 -2.887 -2.366", "H -0.450 -1.950 -1.906"]}, "run_times": ["search by a learned potential (OrbMol-v2) plus a model of solvation (32 atoms): 935 s on 32 vCPUs (Intel Xeon).", "convergence of saddles, with the descents to their ends, by B3LYP-D4 in C-PCM water, in PySCF, 13 runs (32 atoms): 69 to 1,973 s each on 16 vCPUs (AMD EPYC, Intel Xeon).", "relaxation of the lowest candidates by B3LYP-D4 in C-PCM water, in PySCF, 4 runs (32 atoms): 494 to 822 s each on 16 vCPUs (AMD EPYC, Intel Xeon).", "vibrations by B3LYP-D4 in C-PCM water, in PySCF, 8 runs (32 atoms): 770 to 1,445 s each on 32 vCPUs (AMD EPYC, Intel Xeon).", "def2-TZVPD single points in PySCF, in four functionals in SMD water, and in ωB97M-V also in C-PCM and a vacuum, 11 runs (32 atoms): 539 to 1,228 s each on 8 vCPUs (AMD EPYC, Intel Xeon).", "search by a learned potential (OrbMol-v2) plus a model of solvation, 3 runs (14 to 17 atoms): 109 to 392 s each on 16 vCPUs (AMD EPYC).", "relaxation of the lowest candidates by B3LYP-D4 in C-PCM water, in PySCF (17 atoms): 146 s on 8 vCPUs (AMD EPYC).", "vibrations by B3LYP-D4 in C-PCM water, in PySCF, 2 runs (14 to 17 atoms): 130 to 178 s each on 16 vCPUs (AMD EPYC).", "relaxation of the lowest candidates by B3LYP-D4 in C-PCM water, in PySCF, 4 runs (2 to 15 atoms): 12 to 327 s each on 4 vCPUs (AMD EPYC, Intel Xeon).", "vibrations by B3LYP-D4 in C-PCM water, in PySCF, 3 runs (2 to 15 atoms): 7 to 311 s each on 4 vCPUs (AMD EPYC).", "search by a learned potential (OrbMol-v2) plus a model of solvation, 2 runs (2 to 5 atoms): 11 to 12 s each on 4 vCPUs (AMD EPYC).", "def2-TZVPD single points in PySCF, in four functionals in SMD water, and in ωB97M-V also in C-PCM and a vacuum, 5 runs (2 to 17 atoms): 11 to 255 s each on 4 vCPUs (AMD EPYC)."]}